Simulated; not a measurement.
{"formula": "Fr2NaAmBr6", "space_group": "Fm-3m", "property": "effective masses", "method": {"name": "r²SCAN+rVV10 without spin–orbit coupling or phonons, as the bare bands' conductivity masses, averaged over each edge's carriers at 300 K", "program": "The DFT code and BoltzTraP2 26.3.1"}, "notes": ["The distance to the next band is the least at one k-point, among the states within 0.1 eV of the edge.", "The masses are averaged over magnetic domains.", "A density-of-states mass is that of one band with both spins which would hold as many carriers.", "Spin–orbit coupling splits a degenerate valence top, and in our tests on nine cubic crystals made the holes' density-of-states mass 1.8 times lighter.", "The moments are held in their order, which a real crystal may have lost at 300 K. Another order, even of nearly the same energy, can halve or double a heavy mass.", "In reality an actinide's 5f bands are much changed by spin–orbit coupling and by correlation, which are left out, so the figures for any edge that is made of them are only a rough guide.", "The remaining notes are on the crystal's structure and ground state.", "Nearly all the compounds of Am and Fr from which the hull is built are copies of like elements' compounds, so a missing competing phase is likelier than usual.", "A partly filled 5f shell has several states in r²SCAN, and a calculation can end in one that is up to 0.1 eV per atom above the lowest, with another gap and another ranking of the magnetic orders. In our tests against measurement, r²SCAN bound trivalent americium too weakly, by about 0.8 eV for each Am atom, and tetravalent by 0.4. So it can make americium divalent where it really isn't.", "The ground state's moments on americium are the spins alone, without the orbital moments that spin–orbit coupling brings. In trivalent americium, the usual kind, the orbital moment cancels the spin, so americium may really have no moment.", "r²SCAN puts the filled 5f levels of americium too high and the empty ones too low, so the real gap may be much wider than r²SCAN's, as it was by 1.5 to 2 eV in our tests of three dioxides.", "With spin–orbit coupling a gap in r²SCAN+rVV10 is usually too narrow, so it needn't be nearer the real one than the gap without.", "r²SCAN+rVV10 can choose the wrong magnetic order, or give one to a crystal that really has none."], "caution": "Some of these results are doubtful; see the notes after them.", "values": {"electron_mass_mₑ": 4.6, "electron_density_of_states_mass_mₑ": 2.6, "effective_density_of_conduction_states_at_300_K_per_cm3": 1e+20, "conduction_bottom_at": "L", "distance_to_the_next_conduction_band_of_its_spin_eV": 3.5, "distance_to_the_conduction_bottom_of_the_other_spin_eV": 2.65, "hole_mass_mₑ": 5.4, "hole_density_of_states_mass_mₑ": 7.0, "effective_density_of_valence_states_at_300_K_per_cm3": 4.6e+20, "valence_top_at": "Γ", "distance_to_the_next_valence_band_of_its_spin_eV": 0.0, "distance_to_the_valence_top_of_the_other_spin_eV": 0.98}, "structure": {"cell": {"a": 11.372}, "sites": [["Fr", "8c", 0.25, 0.25, 0.25], ["Na", "4a", 0, 0, 0], ["Am", "4b", 0.5, 0.5, 0.5], ["Br", "24e", 0.2505, 0, 0]], "relaxed_in": "r²SCAN+rVV10", "starting_structure": "a guess, made by putting other elements into another crystal's structure, with its cell estimated from like compounds, by learned potentials and a fit to DFT's volumes"}, "ground_state": {"method": "r²SCAN+rVV10", "program": "dft", "energy_above_hull_meV_per_atom": 0, "magnetic_order": "ferromagnetic", "kind_of_order_is_decided_in_this_method": false}, "notes_on_the_results": {"notes": ["Two bands of one spin meet at the valence top, to within 5 meV.", "The gap of these bands, 0.47 eV, is well under HSE06's, 2.52, so their edges may be other states than the real ones, or have other shapes.", "The remaining notes are on the crystal's structure and ground state.", "The magnetic order is undecided, since the lowest states are too close to rank with confidence. The spins lie 8.0 Å or more apart and hardly couple, so they would be paramagnetic at all but the lowest temperatures.", "A distortion to a lower symmetry strains the crystal by up to 1.0% and shifts atoms by up to 0.02 Å, which is averaged out in the structure that is given."], "on_the_method": {"known_error": "We have no test on magnets or on bands as narrow as its electrons' and holes', whose masses depend strongly on the functional, and whose real carriers often hop as small polarons."}}, "run_times": {"this_property": ["r²SCAN+rVV10 single point with band energies, 5 runs (10 atoms, 5×5×5 k-mesh, spin-polarised): from 26 s (bands at 19 k-points) to 2.1 min (bands at 320 k-points) on 16 vCPUs (Intel Xeon), summing to 6.5 min.", "BoltzTraP2, band interpolation and Boltzmann transport (10 atoms, 5 bands, 202 irreducible k-points): 3 s on 4 vCPUs (AMD EPYC).", "Together these used 1.7 vCPU-hours."]}}